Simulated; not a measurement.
{"formula": "GaAs", "crystal": "GaAs", "space_group": "F-43m", "property": "how much a point defect lowers the lattice thermal conductivity", "of": {"defect": "Cr on Ga's site", "site": "4a (0, 0, 0)", "charge": 0, "unpaired_electrons": 3, "guest's_distance_from_that_site_in_r²SCAN_Å": 0.07, "masses_amu": {"Cr": 52.0, "Ga": 69.7}, "1e20_per_cm3_as_percent_of_the_atoms": 0.23}, "series": ["Defects on Ga's site in GaAs, at a charge of 0, as scatterers of heat", "Cr on Ga's site in GaAs, at each charge, as a scatterer of heat", "Cr on Ga's site in different crystals, at a charge of 0, as a scatterer of heat"], "method": {"programs": "VASP 6.6.1 for the forces, phono3py 4.13 for three-phonon scattering and the Boltzmann equation, FourPhonon 1.3 for four-phonon scattering, and our own scripts for the sum over the three lowest branches, isotope scattering (by Tamura's formula), relaxations, force constants and T-matrix", "steps": ["The defect's spin and starting structure were taken from a separate search of ours in VASP, among several structures. By that search's energies in r²SCAN, set against HSE06's band edges, this is its stable charge for Fermi levels from 0.28 to 0.81 eV above the valence-band top, in a gap of 1.36 eV.", "It was relaxed in r²SCAN in supercells of 64 and 216 sites, and from r²SCAN's structure in HSE06 and in PBEsol in 64, each at that method's own lattice constants, with its spin held. Since one k-point can distort a defect in the small supercell, r²SCAN relaxed it there with 4 symmetric ones, and the force that one alone then leaves was taken out of the other two methods' relaxations. Its distances and stretching constants are given for the large supercell in r²SCAN, and for the small one in the other two. ", "In each of those, force constants were calculated for the guest and its first neighbours, and for any far-moved or spin-bearing atoms and their neighbours, by moves of ±0.02 Å, with symmetry used for equivalent atoms. In r²SCAN's small supercell that was done for the nearest 17 atoms, out to about the second neighbours, and every method takes the outer ones' part from there. HSE06 and PBEsol take the change from the small supercell to the large one from r²SCAN. Further out, to about 11 Å, the change in the force constants comes from the defect's strain and the pure crystal's third-order constants.", "Each phonon's rate of scattering is the T-matrix's, which holds to all orders for one defect in an endless crystal (after Mingo and others, 2010). It's averaged over the defect's orientations, multiplied by the concentration, and added to the phonon's other rates. A rate that is given for a frequency is a weighted mean over the phonons within about 12% of it, each scaled to it as the fourth power (or within about 20% and as the square, for the pure crystal's). So near a sharp resonance it can be far from the rate at that very frequency. Mass and bonds interfere, so their separate parts don't add up to the whole. A resonance here is a frequency at which one scattering channel's phase shift rises through an odd multiple of π/2, where that channel scatters as strongly as it can. It may be sharp or very broad, and is counted only if the shift goes on by at least 0.1π before it falls back. The shifts are found with the crystal's spectrum smoothed over about 0.2% of its highest frequency, so a resonance that needs a sharper feature of that spectrum, such as a flat band's edge, isn't counted. In 200 tests on coarser grids of frequencies and wavevectors, 96% gave the same result within 3%. In the others the lowest resonance moved by up to 60%, or was found on only one grid.", "The pure crystal was relaxed in each method, at 0 K and with no thermal expansion. HSE06's was relaxed in r²SCAN with the hybrid's change in the forces and stress added, as found in a supercell of 64 atoms.", "Its harmonic force constants come from moving each atom by ±0.02 Å, in r²SCAN in a supercell of 216 atoms. HSE06's and PBEsol's are those, plus the method's own difference from r²SCAN in 64 atoms. Each supercell has one k-point, away from Γ, and a cutoff of 420 eV. The host's Ga has its d shell in the PAW core. The dipoles' long-range part has VASP's Born charges in PBEsol, and the electronic permittivity in r²SCAN from our DFT code. It's multiplied by 1.01 in HSE06 and 0.88 in PBEsol, as fitted to their distant force constants.", "Its third- and fourth-order constants were fitted to the forces in small, randomly shaken supercells, in r²SCAN and in PBEsol. HSE06 has no fit of its own. It takes r²SCAN's, with the third order multiplied by 1.03, the ratio of the two methods' cubic forces in one shaken supercell.", "The conductivity is the lattice's alone, with three-phonon, four-phonon and natural isotope scattering, and is a mean over directions unless one is named. Relaxation times were summed over a mesh of 29,791 wavevectors, except in the three lowest branches, which our own script summed over 6,000 distinct ones that crowd towards Γ. There the three- and four-phonon rates are interpolated, with the three-phonon ones near Γ calculated on meshes two and four times as fine. For longer waves than were calculated, both are taken to fall as the square of the frequency. What the full solution of the Boltzmann equation adds to the relaxation times' result was taken from a mesh of 9,261 wavevectors, and the tunnelling between branches was added."], "known_error": "This method missed our pass mark against measurements at 300 K. For 11 impurities that give few free carriers, r²SCAN's added thermal resistivity is typically off by a factor of 1.6, either way, where the mark was 1.5. The worst three are off by 2.5 to 3, and the conductivity itself typically by 22%. Of 21 pairs of their samples that differ clearly, 15 are in the right order. A twelfth impurity gave no result. The change in the force constants is cut off beyond the nearest atoms, in every method alike. Against r²SCAN's own forces for a frozen sound wave, on ten dopants, that put the bonds' part of the scattering off by about 10% in the middle of the acoustic band, and by a typical factor of 1.5 (2.7 at worst) at the lowest frequencies tested, either way. Against published calculations of 12 defects, r²SCAN's added resistivity is within 40% for nine. For three shallow dopants it's about two to four times smaller than theirs, which we haven't explained."}, "results": {"r²SCAN": {"mean_conductivity_at_300_K_W_per_m_K": {"pure": 43.2, "1e17 per cm³": 42.6, "1e18 per cm³": 39.9, "1e19 per cm³": 32.0, "1e20 per cm³": 18.0, "1e21 per cm³": 6.07}, "defects_per_cm3_that_lower_it_by": {"a tenth": 1.6e+18, "half": 5.8e+19}, "with_1e20_defects_per_cm3": {"fall_at_300_K_percent": 58, "added_thermal_resistivity_at_300_K_m_K_per_kW": 32, "conductivity_at_300_K_with_part_of_the_scattering_W_per_m_K": {"the change of mass alone": 41.8, "the change of the bonds alone": 18.2}, "other_conductivities_W_per_m_K": {"at 200 K": {"pure": 70.5, "with_defects": 23.6}, "at 400 K": {"pure": 30.7, "with_defects": 14.6}, "at 600 K": {"pure": 19.0, "with_defects": 10.5}, "with boundaries that limit free paths to 20 nm, at 300 K": {"pure": 7.19, "with_defects": 5.68}, "with boundaries that limit free paths to 100 nm, at 300 K": {"pure": 16.6, "with_defects": 10.2}, "with boundaries that limit free paths to 1000 nm, at 300 K": {"pure": 31.2, "with_defects": 13.9}}, "below_which_half_of_the_heat_is_carried_by_relaxation_times_at_300_K": {"frequency_THz": {"pure": 1.8}, "free_path_nm": {"pure": 190}}, "mean_scattering_rates_of_phonons_at_300_K_per_ns": {"0.5 THz": {"by_the_defects": 3.4, "by_their_mass_alone": 0.00071, "by_their_bonds_alone": 3.4, "in_the_pure_crystal": 2.2}, "1 THz": {"by_the_defects": 530, "by_their_mass_alone": 0.013, "by_their_bonds_alone": 530, "in_the_pure_crystal": 4.8}, "1.5 THz": {"by_the_defects": 69, "by_their_mass_alone": 0.1, "by_their_bonds_alone": 66, "in_the_pure_crystal": 9.0}, "2 THz": {"by_the_defects": 44, "by_their_mass_alone": 0.73, "by_their_bonds_alone": 45, "in_the_pure_crystal": 30}, "3 THz": {"by_the_defects": 44, "by_their_mass_alone": 3.5, "by_their_bonds_alone": 42, "in_the_pure_crystal": 49}, "4 THz": {"by_the_defects": 6.6, "by_their_mass_alone": 0.55, "by_their_bonds_alone": 6.7, "in_the_pure_crystal": 85}}}, "lowest_resonance": {"frequency_THz": 0.99}, "the_guest's_neighbours": [{"to": "4 As", "distance_Å": 2.45, "stretching_constant_eV_per_Å2": 6.4}], "Ga's_neighbours_in_the_pure_crystal": [{"to": "4 As", "distance_Å": 2.46, "stretching_constant_eV_per_Å2": 5.9}], "principal_stiffnesses_against_moving_that_atom_alone_eV_per_Å2": {"Cr": [9.5, 9.5, 11.0], "Ga in the pure crystal": [9.6, 9.6, 9.6]}}, "HSE06": {"no_result": "By the symmetry of its structure in HSE06, some of the guest's principal stiffnesses should be equal, but they came out 15% apart. So the force constants that HSE06 takes from r²SCAN don't fit that structure, and no values are given."}, "PBEsol": {"mean_conductivity_at_300_K_W_per_m_K": {"pure": 36.9, "1e17 per cm³": 36.6, "1e18 per cm³": 34.5, "1e19 per cm³": 27.7, "1e20 per cm³": 15.9, "1e21 per cm³": 6.13}, "defects_per_cm3_that_lower_it_by": {"a tenth": 1.9e+18, "half": 6.2e+19}, "with_1e20_defects_per_cm3": {"fall_at_300_K_percent": 57, "added_thermal_resistivity_at_300_K_m_K_per_kW": 36, "conductivity_at_300_K_with_part_of_the_scattering_W_per_m_K": {"the change of mass alone": 36.0, "the change of the bonds alone": 16.1}, "other_conductivities_W_per_m_K": {"at 200 K": {"pure": 61.0, "with_defects": 21.4}, "at 400 K": {"pure": 26.2, "with_defects": 12.7}, "at 600 K": {"pure": 16.1, "with_defects": 9.08}, "with boundaries that limit free paths to 20 nm, at 300 K": {"pure": 6.14, "with_defects": 4.86}, "with boundaries that limit free paths to 100 nm, at 300 K": {"pure": 13.6, "with_defects": 8.5}, "with boundaries that limit free paths to 1000 nm, at 300 K": {"pure": 25.8, "with_defects": 11.7}}, "below_which_half_of_the_heat_is_carried_by_relaxation_times_at_300_K": {"frequency_THz": {"pure": 1.6}, "free_path_nm": {"pure": 250}}, "mean_scattering_rates_of_phonons_at_300_K_per_ns": {"0.5 THz": {"by_the_defects": 3.0, "by_their_mass_alone": 0.00088, "by_their_bonds_alone": 3.0, "in_the_pure_crystal": 1.9}, "1 THz": {"by_the_defects": 420, "by_their_mass_alone": 0.018, "by_their_bonds_alone": 420, "in_the_pure_crystal": 5.0}, "1.5 THz": {"by_the_defects": 58, "by_their_mass_alone": 0.16, "by_their_bonds_alone": 56, "in_the_pure_crystal": 11}, "2 THz": {"by_the_defects": 45, "by_their_mass_alone": 1.2, "by_their_bonds_alone": 46, "in_the_pure_crystal": 44}, "3 THz": {"by_the_defects": 42, "by_their_mass_alone": 4.0, "by_their_bonds_alone": 42, "in_the_pure_crystal": 70}, "4 THz": {"by_the_defects": 8.1, "by_their_mass_alone": 0.59, "by_their_bonds_alone": 8.5, "in_the_pure_crystal": 130}}}, "lowest_resonance": {"frequency_THz": 0.98}, "the_guest's_neighbours": [{"to": "4 As", "distance_Å": 2.41, "stretching_constant_eV_per_Å2": 6.6}], "Ga's_neighbours_in_the_pure_crystal": [{"to": "4 As", "distance_Å": 2.46, "stretching_constant_eV_per_Å2": 5.9}], "principal_stiffnesses_against_moving_that_atom_alone_eV_per_Å2": {"Cr": [10.3, 10.3, 11.0], "Ga in the pure crystal": [9.3, 9.3, 9.3]}}}, "agreement": "At 300 K, 1e20 of these defects per cm³ lower the mean conductivity by 58% in r²SCAN and 57% in PBEsol. So the methods agree closely on the added resistivity, whose largest value is 1.10 times the smallest. Beside that of the Ga that it replaces, the guest's mean stiffness is 4% higher in r²SCAN and 13% higher in PBEsol. In r²SCAN and PBEsol the change of the bonds alone scatters more than that of mass. The lowest resonance is at 0.99 THz in r²SCAN and 0.98 THz in PBEsol.", "structure": {"host": {"cell_in_Å": {"r²SCAN": {"a": 5.672}, "HSE06": {"a": 5.667}, "PBEsol": {"a": 5.683}}, "sites_in_r²SCAN": [["Ga", "4a", 0.0, 0.0, 0.0], ["As", "4c", 0.25, 0.25, 0.25]], "starting_structure": "a measured one from the Crystallography Open Database"}, "the_guest's_place_in_r²SCAN_as_fractions_of_the_cell": [0.993, 0.993, 0.007], "nearby_atoms_in_r²SCAN_in_Å_from_the_guest_with_x_along_a_and_y_in_the_plane_of_a_and_b": [["Cr", 0.0, 0.0, 0.0], ["As", 1.46, 1.46, 1.31], ["As", -1.31, 1.46, -1.46], ["As", 1.46, -1.31, -1.46], ["As", -1.42, -1.42, 1.42], ["Ga", -2.77, 0.04, -2.86], ["Ga", 2.86, 0.04, 2.77], ["Ga", 2.86, -2.77, -0.04], ["Ga", 0.04, -2.77, -2.86], ["Ga", -2.77, 2.86, -0.04], ["Ga", 0.04, 2.86, 2.77], ["Ga", -2.82, -2.82, -0.01], ["Ga", 0.01, -2.82, 2.82], ["Ga", -2.82, 0.01, 2.82], ["Ga", 2.89, 2.89, -0.05], ["Ga", 0.05, 2.89, -2.9], ["Ga", 2.9, 0.05, -2.9]]}, "notes": {"on all the methods": ["These values are for this defect alone, spread at random, with no clusters or precipitates. The higher concentrations may be far more than the crystal can dissolve.", "Scattering by the defect's spin, or by its hopping between equivalent distortions, is left out.", "Spin–orbit coupling is left out.", "In r²SCAN, the added resistivity at 1e20 per cm³ changes by 0.59% without the finest mesh of wavevectors, by relaxation times, and by 5.2% if the second neighbours' own force constants come from the strain alone.", "The pure crystal's own force constants and scattering rates were calculated once beforehand, in 113 core-hours, which the runs below leave out."]}, "run_times": ["r²SCAN relaxation in VASP, 3 runs (64 to 216 atoms): 755 to 2,162 s each on 32 vCPUs (AMD EPYC, Intel Xeon).", "r²SCAN relaxation in VASP (64 atoms): 135 s on 16 vCPUs (AMD EPYC).", "r²SCAN force constants in VASP, 2 runs (64 atoms): 609 to 2,052 s each on 16 vCPUs (AMD EPYC, Intel Xeon).", "the change in the force constants, and the supercell's stability, 4 runs: 1 to 2 s each on 4 vCPUs (AMD EPYC, Intel Xeon).", "r²SCAN force constants in VASP, 3 runs (216 atoms): 3,034 to 6,011 s each on 32 vCPUs (AMD EPYC).", "the T-matrix, and the Boltzmann equation in phono3py, 3 runs: 259 to 337 s each on 16 vCPUs (AMD EPYC, Intel Xeon).", "the scattering's phase shifts, for any resonances, 3 runs: 75 to 84 s each on 16 vCPUs (AMD EPYC, Intel Xeon).", "HSE06 relaxation in VASP (64 atoms): 1,303 s on 16 vCPUs (AMD EPYC).", "HSE06 single point, with the orbitals' phases, in VASP (64 atoms): 492 s on 16 vCPUs (AMD EPYC).", "HSE06 force constants in VASP, 3 runs (64 atoms): 1,884 to 2,028 s each on 16 vCPUs (AMD EPYC, Intel Xeon).", "PBEsol relaxation in VASP (64 atoms): 207 s on 16 vCPUs (Intel Xeon).", "PBEsol force constants in VASP (64 atoms): 947 s on 16 vCPUs (AMD EPYC)."]}